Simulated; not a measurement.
{"formula": "Sr2GeSe4", "space_group": "P2_1", "property": "electric field gradients and quadrupole couplings", "method": {"name": "r²SCAN+rVV10", "program": "dft", "known_error": "In our tests on 74 crystals, 83 quadrupole couplings of various elements lay typically 10% from the measured ones, and within 25% four times in five, though small ones can be far off."}, "notes": ["The gradients are for atoms at rest. Vzz is the tensor's principal value of largest size. A coupling is the size of eQVzz/h, for the isotope's tabulated quadrupole moment Q (Stone, IAEA, INDC(NDS)-0833, 2021). A site's number counts its element's sites in the structure's order.", "The remaining notes are on the crystal's structure and ground state.", "The gap in r²SCAN+rVV10 is typically 20 to 30% too narrow, by our tests."], "values": {"sites": {"Sr1": {"Vzz_1e21_V_per_m2": -2.65, "asymmetry": 0.14, "isotope": "87Sr", "quadrupole_coupling_size_MHz": 19.5, "highest_NQR_line_MHz": 3.25}, "Sr2": {"Vzz_1e21_V_per_m2": 2.48, "asymmetry": 0.23, "isotope": "87Sr", "quadrupole_coupling_size_MHz": 18.3, "highest_NQR_line_MHz": 3.03}, "Ge": {"Vzz_1e21_V_per_m2": -1.34, "asymmetry": 0.65, "Vzz_axis": "towards a neighbouring Se", "isotope": "73Ge", "quadrupole_coupling_size_MHz": 6.35, "highest_NQR_line_MHz": 1.02}, "Se1": {"Vzz_1e21_V_per_m2": 31.1, "asymmetry": 0.04}, "Se2": {"Vzz_1e21_V_per_m2": 32.9, "asymmetry": 0.03}, "Se3": {"Vzz_1e21_V_per_m2": 35.0, "asymmetry": 0.11}, "Se4": {"Vzz_1e21_V_per_m2": 33.4, "asymmetry": 0.18}}}, "structure": {"cell": {"a": 6.966, "b": 7.119, "c": 8.424, "beta": 107.99}, "sites": [["Sr", "2a", 0.2237, 0, 0.0549], ["Sr", "2a", 0.2555, 0.0113, 0.5646], ["Ge", "2a", 0.2275, 0.4688, 0.8034], ["Se", "2a", 0.0204, 0.7307, 0.2648], ["Se", "2a", 0.0243, 0.739, 0.7488], ["Se", "2a", 0.4112, 0.4251, 0.0855], ["Se", "2a", 0.4198, 0.4398, 0.6189]], "relaxed_in": "r²SCAN+rVV10", "starting_structure": "a calculated one from the Open Quantum Materials Database"}, "ground_state": {"method": "r²SCAN+rVV10", "program": "dft", "energy_above_hull_meV_per_atom": 7, "magnetic_order": "none"}, "notes_on_the_results": {"notes": ["By Löwdin's projections, Ge's p orbital along the axis of Vzz holds 0.77 electrons, and the two across it 0.76 each on average. These counts move charge from anions to cations, so they compare only between sites with like neighbours, and to about 0.03 electron. In our tests an imbalance of under 0.2 electron followed the gradient poorly.", "The remaining notes are on the crystal's structure and ground state.", "The crystal lies 7 meV per atom above another structure of this formula, a measured one (COD 1536638) in space group Ama2."]}, "run_times": {"this_property": ["r²SCAN+rVV10 single point with electric field gradients (14 atoms, 96 k-points): 22 s on 16 vCPUs (AMD EPYC).", "r²SCAN+rVV10 single point (14 atoms, 96 k-points): 33 s on 16 vCPUs (AMD EPYC).", "Together these used 15 vCPU-minutes."]}}